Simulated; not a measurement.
{"formula": "RbCl5", "space_group": "Cm", "property": "relaxed structure and formation energy", "method": {"name": "r²SCAN+rVV10", "program": "dft", "known_error": "On layered crystals in our tests, it missed measured formation enthalpies by 0.08 eV per atom and volumes by 1.9% on average. Its competing phases and elements may have used any of our builds. Put on one zero, their energies agreed within 0.13 meV per atom in nine of ten, but about one magnetic run in fifty ended in another state."}, "notes": ["The hull is built from a list of measured and predicted phases of these elements, in the same method. Most of those were relaxed by a learned potential and then loosely by DFT, which in a few left the potential's cell as it was.", "A label such as Cl1 counts that element's sites, in the structure's order.", "The formation energy is relative to bcc Rb and Cl₂ molecules.", "DFT overbinds the Cl₃⁻ ion. In our test of the free ion, Cl⁻ and Cl₂ bind by 1.07 eV in CCSD(T), but by 1.50 in r²SCAN and 1.29 in HSE06. So a crystal that holds it can seem more stable than it is, by about that difference for each ion. In our tests on three salts of Br₃⁻ and I₃⁻, which are measured from the solid halogens, r²SCAN and HSE06 differed by under 0.1 eV, against 0.6 to 0.7 for those of F₃⁻.", "The gap of a halide in r²SCAN+rVV10 is typically 25 to 35% too narrow, by our tests."], "caution": "Some of these results are doubtful; see the notes after them.", "structure": {"cell": {"a": 7.842, "b": 6.226, "c": 8.562, "beta": 119.71}, "sites": [["Rb", "2a", 0, 0, 0], ["Cl", "2a", 0.0435, 0, 0.6281], ["Cl", "2a", 0.2923, 0, 0.439], ["Cl", "2a", 0.3382, 0, 0.8601], ["Cl", "2a", 0.4747, 0, 0.333], ["Cl", "2a", 0.6712, 0, 0.1245]], "relaxed_in": "r²SCAN+rVV10", "before_relaxation": {"source": "a calculated one from the Alexandria database", "space_group": "Cm", "cell": {"a": 8.25, "b": 6.421, "c": 9.205, "beta": 105.7}, "sites": [["Rb", "2a", 0, 0, 0], ["Cl", "2a", 0.0898, 0, 0.6402], ["Cl", "2a", 0.2742, 0, 0.3774], ["Cl", "2a", 0.3254, 0, 0.8065], ["Cl", "2a", 0.424, 0, 0.2293], ["Cl", "2a", 0.6041, 0, 0.0164]]}}, "values": {"formation_energy_eV_per_atom": -0.9, "energy_above_hull_meV_per_atom": 35, "cohesive_energy_eV_per_atom": 2.13, "band_gap_eV": 2.48, "gap_is_direct": false, "least_direct_gap_eV": 2.52, "density_g_per_cm3": 2.4, "volume_Å3_per_atom": 30.26, "magnetic_order": "none", "dimensions_of_bonding": 2, "is_polar": true, "nearest_neighbours_Å": {"Cl–Cl": 2.04, "Rb–Cl": 3.24}, "neighbours": {"Rb": "9 Cl at 3.24 to 3.41 Å", "Cl1": "1 Cl at 2.18 Å and 1 Rb at 3.37 Å", "Cl2": "1 Cl at 2.04 Å and 1 Rb at 3.29 Å", "Cl3": "2 Cl at 2.18 and 2.47 Å (180° apart) and 3 Rb (2 at 3.35 and 1 at 3.41 Å)", "Cl4": "1 Cl at 2.04 Å and 1 Rb at 3.39 Å", "Cl5": "1 Cl at 2.47 Å and 3 Rb (1 at 3.24 and 2 at 3.35 Å)"}, "lowest_mixture_of_other_formulas": [{"formula": "RbCl3", "space_group": "Pnma", "share_of_atoms": 0.667, "formation_energy_eV_per_atom": -1.3, "structure_is_by_analogy": true}, {"formula": "Cl2", "space_group": "Cmce", "share_of_atoms": 0.333, "formation_energy_eV_per_atom": -0.207, "structure_is_from": "the Materials Project"}], "energy_above_that_mixture_meV_per_atom": 35}, "notes_on_the_results": {"notes": ["DFT reaches this structure both by itself and after a learned potential has taken the relaxation's first steps. No distortion of lower symmetry was looked for, except any that an order of spins or orbitals brings, so the crystal may be unstable against one.", "The crystal's relaxation moved far from the starting structure.", "The strongest bonds, judged by their lengths, form layers, and the shortest contact between those is Cl–Cl at 3.09 Å.", "Another structure of this formula, one from Alexandria in space group Cm too, is level with the crystal, and has nearly the same volume.", "No moments survive from a start with parallel spins.", "The band gap is indirect, from the zone-boundary point k = (1, 0, −0.5) to a point near k = (0.33, 0, 0.17). The least direct gap lies at the zone-boundary point k = (1, 0, −0.5). Here k is in the reciprocal axes of the conventional cell."]}, "run_times": {"relaxation_and_ground_state": ["The learned potential PET-MAD, first guess at the structure, which DFT may not use (6 atoms): 13 s on 4 vCPUs (Intel Xeon).", "r²SCAN+rVV10 single point, 2 runs (6 atoms, 48 k-points, spin-polarised): 15 s each on 4 vCPUs (AMD EPYC).", "r²SCAN+rVV10 relaxation, 4 runs (6 atoms): from 11 s (63 k-points, 2 steps) to 25 s (48 k-points, 13 steps) on 4 vCPUs (AMD EPYC), summing to 73 s.", "r²SCAN+rVV10 relaxation (6 atoms, 240 k-points, 2 steps): 9 s on 16 vCPUs (AMD EPYC).", "r²SCAN+rVV10 single point with band energies, 3 runs (6 atoms, 63 k-points): from 6 s (bands at 37 k-points) to 10 s (bands at 122 k-points) on 4 vCPUs (AMD EPYC), summing to 22 s.", "Together these used 12 vCPU-minutes."]}}